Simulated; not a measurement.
{"title": "First ligand exchange, on α-cristobalite SiO₂(101) with 4.9 single silanols per nm²: TiCp(OMe)₃ binds at O–H and loses OMe as MeOH", "sort": "first ligand exchange", "process": "Steps of this sort occur in a precursor's half-cycle of atomic layer deposition. These molecules and this surface are one of many combinations that were calculated for comparison, and need not be a working process.", "equation": "O–H* + TiCp(OMe)₃ → O–Ti(C₅H₅)(OMe)₂* + MeOH", "notation": "A star marks what is bound to the surface. Cp is cyclopentadienyl and OMe is methoxo.", "surface": "α-cristobalite SiO₂(101) with 4.9 single silanols per nm²", "molecules": ["TiCp(OMe)₃, (cyclopentadienyl)trimethoxotitanium", "MeOH, methanol"], "series": [{"series": "on several surfaces: TiCp(OMe)₃ binds at X–H and loses OMe as MeOH", "what_changes": "the surface", "here": "α-cristobalite SiO₂(101) with 4.9 single silanols per nm²"}, {"series": "on α-cristobalite SiO₂(101) with 4.9 single silanols per nm²: Ti(C₅H₅)L₃ binds at O–H and loses L as HL", "what_changes": "the ligand L", "here": "OMe"}, {"series": "on α-cristobalite SiO₂(101) with 4.9 single silanols per nm²: a precursor of Ti binds at O–H and loses OMe as MeOH", "what_changes": "the rest of the precursor", "here": "TiCp(OMe)₃"}], "method": {"slab": "The slab was cut from the bulk crystal, with two sheets of tetrahedra. Its lowest layers are held at the bulk's places, and their cut bonds are capped with H. Its top was annealed with the learned potential PET-MAD-S 1.6, and r²SCAN+rVV10 then chose among several forms. The cell has r²SCAN+rVV10's own lattice constants. For this record DFT relaxed all but the 40 held atoms of the slab's 112 (Si₃₂H₁₆O₆₄), in a periodic cell of 12.86 by 12.86 Å at 99° (1.63 nm²) that is 27.5 Å high. Any DFT that went into making the slab beforehand, as for its lattice constants, was done in our DFT code, another plane-wave PAW code.", "dft": "Plane-wave PAW DFT in VASP 6.6.1, with a cutoff of 500 eV, the Γ point alone, Gaussian smearing of 0.01 eV and a dipole correction. Each gas is one molecule in a box, at the same cutoff. The PAW datasets are VASP's C_GW_new, H_GW, O_GW_new, Si and Ti_sv_GW, whose projectors are applied in real space on slabs. Structures were converged on r²SCAN+rVV10's own forces, to 0.03 eV/Å unless a doubt says otherwise, by our optimiser, in which a learned potential only chooses the next point. Each energy is then a single point from a fresh start, with its total moment held at a whole number. Where a closed shell on a slab had orbitals that polarise easily, or a narrow gap, a start with opposed moments was tried too, and a triplet if that won, if the gap was narrow or, in r²SCAN+rVV10, if one atom had filled and empty levels close together. A molecule with a small gap was tried at other total moments. Other methods began from r²SCAN+rVV10's moments, and on a slab kept an open shell's total. The lowest state is given, and that search can miss a lower one. The values in HSE06-D3(BJ), rev-vdW-DF2 and RPBE are such single points on r²SCAN+rVV10's structures, and not those methods' own minima or saddles. RPBE has no dispersion term, so can put a state that dispersion binds, as it does a large adsorbed molecule, far too high. Short launches in RPBE start each run, seed its spins, and print the charges of r²SCAN+rVV10's orbitals, which they then hold still. Their energies and forces, of which VASP can warn, aren't used.", "search": "Paths were searched with the potential PET-MAD (PET-MAD-S 1.6, learned from r²SCAN without spin), with D3(BJ) added. From 16 choices of reacting atoms it relaxed 224 poses with the bonds half made, tried to climb from 32 of them to saddles, and drove the bonds from 20 other starts, and found 47 paths, repeats included. The choices were of these sorts: at an OH bonded to one Si, with that group's own hydrogen; at an OH bonded to one Si, with the proton of a neighbour, an OH bonded to one Si; at an OH bonded to one Si, with that group's own hydrogen, from a start that also touches an OH bonded to one Si. A second learned potential made 192 further searches for saddles and relaxed 200 poses of the adsorbed gas. The path that is given began as the second potential's proposal. 7 of the lowest paths were then tried in DFT. The record gives one that runs downhill from the gas if there is one, and otherwise the lowest, preferring those without side reactions. Each saddle has a negative curvature in DFT, and was followed down on both sides. A lower path, or another reaction altogether, may exist. Any barrier between the gas and the path's start wasn't searched for in DFT.", "clusters": "A value “on a cluster” is the slab's in HSE06-D3(BJ), plus the named method's less HSE06-D3(BJ)'s on C8H22O5Si2Ti, which is cut from each structure around the reacting atoms, with H on its 6 cut bonds. A gas is its own cluster. Those runs are PySCF's, all-electron and scalar-relativistic (X2C), with density fitting and no counterpoise correction. The functionals are in x2c-TZVPPall with added diffuse functions, and the VV10 and rVV10 terms are evaluated on densities that were converged without them. Whatever the cluster leaves out, such as most of a molecule's binding by dispersion, stays the hybrid's. As a test of the cut, the change from r²SCAN+rVV10 to HSE06-D3(BJ) in the barrier differs by 0.03 eV between cluster and slab, or 6% of that value. In six other cases, ωB97M-V's values on a cluster lay a mean 0.07 eV (6%) from its values on the whole slab in our DFT code, mostly binding more, and 0.19 eV (25%) for one adsorption.", "zero_point_terms": "They are harmonic, from the vibrations of 12 atoms at and around the reacting bonds, with all the others held. Each is for r²SCAN+rVV10's own states, and needn't suit a method whose value is between others. None is given for a value whose free molecule isn't wholly among those atoms. DFT's are from central differences of 0.03 Å, which soften the turning of an X–H, so that a free H₂'s or HF's reads up to about 200i cm⁻¹. "}, "known_errors": ["This sort of step missed our check against measurements. Against 4 measured apparent activation energies, of silanes with silica's OH and of water with Al–CH₃, with zero-point terms added, r²SCAN+rVV10 was off by 0.27 eV on average (31% of their mean size), and too low in 2. On the same structures the error was 0.26 eV (30%) in HSE06-D3(BJ), 0.28 eV (33%) in rev-vdW-DF2, 0.48 eV (56%) in RPBE. Of 5 differences over 0.3 eV between those cases, r²SCAN+rVV10 had the right sign in 3, and was off by 0.45 eV (55%) on average. One reference was measured in supercritical CO₂, and one is our slope through two measured rates. No barrier of a metal precursor, or on a nitride, was checked. As a rough test of energies, one molecule's ligand exchanges in r²SCAN+rVV10 released this share of a whole cycle's measured heat, which includes the film's condensation: 72% for Al₂O₃. These checks, and any counts of repeated searches, are from calculations in our DFT code, another code. On our DFT code's structures for 81 cases, VASP's barriers and energies differed from that code's by a mean 0.016 eV in r²SCAN+rVV10 (1.4% of their mean size), by 0.009 eV or less in HSE06-D3(BJ) and RPBE (under 1%), and by 0.031 eV in rev-vdW-DF2 (3%). In the 38 quickest of 64 cases that were repeated whole, r²SCAN+rVV10's values differed by a median 0.013 eV (1%). But three of those searches ended with another path or site, and had values up to fourfold, or 1.5 eV, apart.", "In 97 random steps of this kind, searched with one potential, a second search with twice the tries found a path more than 0.1 eV lower, or one with no barrier, in 16, where barriers averaged 0.9 eV. Three slower ones hadn't ended, and neither search can find a mechanism that wasn't among its routes.", "In our DFT code, a finer k-mesh moved barriers and reaction energies by under 0.01 eV on average (under 1%), and by 0.17 eV at most.", "Energies are electronic ones, extrapolated to no smearing, with no zero-point, thermal or entropy terms and no spin–orbit coupling. They hold for this slab and coverage, and the slab's size wasn't varied for this case."], "reacting_bonds": {"site_and_mechanism": "at an OH bonded to one Si, with that group's own hydrogen, from a start that also touches an OH bonded to one Si (as the search began, since a pair that it drew together doesn't meet on the path)", "bonds_to_form": ["H109–O130", "Ti113–O105"], "bonds_to_break": ["O105–H109"], "pairs_that_the_search_drew_together": ["Ti113–O98"], "bonds_free_to_break_or_stay": ["Ti113–O130"]}, "outcome": "One saddle was found on the path. The path's largest rise is from the path's end to the products apart.", "values": [{"quantity": "barrier", "definition": "The energy of the saddle less that of the adsorbed complex. The path itself starts 0.09 eV above the latter, and no barrier between those two was calculated.", "eV": {"r²SCAN+rVV10": 0.48, "HSE06-D3(BJ)": 0.59, "rev-vdW-DF2": 0.49, "RPBE": 0.86, "ωB97M-V on a cluster": 0.6}, "agreement": "The slab's 3 methods with dispersion span 0.11 eV, or 23% of r²SCAN+rVV10's value.", "zero_point_term_to_add_eV": {"r²SCAN+rVV10": -0.07}}, {"quantity": "saddle's energy from the gas", "definition": "The energy of the saddle less that of the reactants apart. It's negative where the saddle lies below the gas's level.", "eV": {"r²SCAN+rVV10": -0.88, "HSE06-D3(BJ)": -0.8, "rev-vdW-DF2": -0.73, "RPBE": 0.78, "ωB97M-V on a cluster": -0.78}, "agreement": "The slab's 3 methods with dispersion agree on the sign, and span 0.15 eV, or 17% of r²SCAN+rVV10's value. RPBE, without dispersion, has the opposite sign to r²SCAN+rVV10."}, {"quantity": "reverse barrier", "definition": "The energy of the saddle less that of the path's end.", "eV": {"r²SCAN+rVV10": 0.61, "HSE06-D3(BJ)": 0.74, "rev-vdW-DF2": 0.6, "RPBE": 0.88, "ωB97M-V on a cluster": 0.79}, "agreement": "The slab's 3 methods with dispersion span 0.14 eV, or 23% of r²SCAN+rVV10's value.", "zero_point_term_to_add_eV": {"r²SCAN+rVV10": -0.09}}, {"quantity": "largest rise", "definition": "Each method's own largest rise from one state to a later one, between the reactants and the products, among the states that it calculated. In r²SCAN+rVV10 it's from the path's end to the products apart.", "eV": {"r²SCAN+rVV10": 0.7, "HSE06-D3(BJ)": 0.61, "rev-vdW-DF2": 0.63, "RPBE": 0.86, "ωB97M-V on a cluster": 0.65}, "agreement": "The slab's 3 methods with dispersion span 0.09 eV, or 13% of r²SCAN+rVV10's value.", "zero_point_term_to_add_eV": {"r²SCAN+rVV10": -0.06}}, {"quantity": "adsorption energy", "definition": "The energy of the adsorbed complex less that of the reactants apart. It's negative where the gas binds, before it reacts. Only places near the reacting sites were searched.", "eV": {"r²SCAN+rVV10": -1.36, "HSE06-D3(BJ)": -1.39, "rev-vdW-DF2": -1.22, "RPBE": -0.08, "ωB97M-V on a cluster": -1.38}, "agreement": "The slab's 3 methods with dispersion agree on the sign, and span 0.17 eV, or 12% of r²SCAN+rVV10's value. RPBE, without dispersion, has the same sign as r²SCAN+rVV10."}, {"quantity": "reaction energy", "definition": "The energy of the products apart less that of the reactants apart. It's negative where the step releases energy. The surface after was relaxed from this path's end, and may not be in its lowest form.", "eV": {"r²SCAN+rVV10": -0.79, "HSE06-D3(BJ)": -0.93, "rev-vdW-DF2": -0.7, "RPBE": -0.1, "ωB97M-V on a cluster": -0.92}, "agreement": "The slab's 3 methods with dispersion agree on the sign, and span 0.23 eV, or 29% of r²SCAN+rVV10's value. RPBE, without dispersion, has the same sign as r²SCAN+rVV10."}, {"quantity": "reaction energy to the lowest product found", "definition": "The same equation's energy, to the lowest product of a separate search over sites and conformers, which a learned potential proposed and DFT relaxed. No path to that product was calculated. This case's series take this value. Its route or site, before it relaxed: at an OH bonded to one Si, with the proton of a neighbour, an OH bonded to one Si. In it O98 is bonded to Si74 and Ti113; H102 is bonded to O105; O105 is bonded to H102 and Si81; Ti113 is bonded to O135, O98, O130, C114, C115, C116, C117 and C118.", "eV": {"r²SCAN+rVV10": -1.03, "HSE06-D3(BJ)": -1.23, "rev-vdW-DF2": -0.96, "RPBE": -0.33}, "agreement": "The slab's 3 methods with dispersion agree on the sign, and span 0.27 eV, or 26% of r²SCAN+rVV10's value. RPBE, without dispersion, has the same sign as r²SCAN+rVV10."}, {"quantity": "reaction energy before anything leaves", "definition": "The energy of the path's end less that of the reactants apart.", "eV": {"r²SCAN+rVV10": -1.5, "HSE06-D3(BJ)": -1.54, "rev-vdW-DF2": -1.33, "RPBE": -0.1, "ωB97M-V on a cluster": -1.57}, "agreement": "The slab's 3 methods with dispersion agree on the sign, and span 0.21 eV, or 14% of r²SCAN+rVV10's value. RPBE, without dispersion, has the same sign as r²SCAN+rVV10."}, {"quantity": "desorption energy of what leaves", "definition": "The energy of the products apart less that of the path's end. It includes the surface's relaxation afterwards, and no barrier to it was searched for.", "eV": {"r²SCAN+rVV10": 0.7, "HSE06-D3(BJ)": 0.61, "rev-vdW-DF2": 0.63, "RPBE": -0.01, "ωB97M-V on a cluster": 0.65}, "agreement": "The slab's 3 methods with dispersion agree on the sign, and span 0.09 eV, or 13% of r²SCAN+rVV10's value.", "zero_point_term_to_add_eV": {"r²SCAN+rVV10": -0.06}}], "rate_constants": {"about": "log₁₀ of rates in s⁻¹ over one saddle at one site, by harmonic transition-state theory. Each takes its method's energies, and r²SCAN+rVV10's quantum vibrations of the atoms that the zero-point terms cover, with those under 50 cm⁻¹ raised to that. The spread is that of the methods with dispersion. It isn't the whole error, since tunnelling, other paths, anharmonic motion and the other atoms' entropy are left out. None is given where a barrier is too low for the theory, or from a molecule that the method binds by under 3kT. They haven't been checked against measurements, and aren't rates of growth or etching.", "tables": [{"of": "From the adsorbed complex over the saddle. The molecule can desorb instead, so this doesn't rank gases by how readily they react. Another stretch of the step rises by more than this barrier, so the whole step can be slower.", "rates": [{"celsius": 100, "log10_per_second": {"r²SCAN+rVV10": 6.2, "HSE06-D3(BJ)": 4.7, "rev-vdW-DF2": 6.1, "RPBE": null, "ωB97M-V on a cluster": 4.5}, "spread_in_decades": 1.7}, {"celsius": 200, "log10_per_second": {"r²SCAN+rVV10": 7.3, "HSE06-D3(BJ)": 6.1, "rev-vdW-DF2": 7.2, "RPBE": null, "ωB97M-V on a cluster": 6.0}, "spread_in_decades": 1.3}, {"celsius": 300, "log10_per_second": {"r²SCAN+rVV10": 8.0, "HSE06-D3(BJ)": 7.1, "rev-vdW-DF2": 7.9, "RPBE": null, "ωB97M-V on a cluster": 6.9}, "spread_in_decades": 1.1}, {"celsius": 400, "log10_per_second": {"r²SCAN+rVV10": 8.5, "HSE06-D3(BJ)": 7.7, "rev-vdW-DF2": 8.4, "RPBE": null, "ωB97M-V on a cluster": 7.6}, "spread_in_decades": 0.9}]}, {"of": "Backwards from the path's end over the saddle. The molecule can desorb instead, so this doesn't rank gases by how readily they react.", "rates": [{"celsius": 100, "log10_per_second": {"r²SCAN+rVV10": 4.1, "HSE06-D3(BJ)": 2.4, "rev-vdW-DF2": 4.3, "RPBE": null, "ωB97M-V on a cluster": 1.7}, "spread_in_decades": 2.6}, {"celsius": 200, "log10_per_second": {"r²SCAN+rVV10": 5.5, "HSE06-D3(BJ)": 4.2, "rev-vdW-DF2": 5.7, "RPBE": null, "ωB97M-V on a cluster": 3.7}, "spread_in_decades": 2.0}, {"celsius": 300, "log10_per_second": {"r²SCAN+rVV10": 6.4, "HSE06-D3(BJ)": 5.4, "rev-vdW-DF2": 6.6, "RPBE": null, "ωB97M-V on a cluster": 4.9}, "spread_in_decades": 1.7}, {"celsius": 400, "log10_per_second": {"r²SCAN+rVV10": 7.1, "HSE06-D3(BJ)": 6.2, "rev-vdW-DF2": 7.2, "RPBE": null, "ωB97M-V on a cluster": 5.8}, "spread_in_decades": 1.4}]}]}, "notes": ["HSE06-D3(BJ)'s exact exchange is on VASP's coarser grid (PRECFOCK = Fast). "], "states": {"about": "All of these are r²SCAN+rVV10's, unless a key names another method. An atom's number is its place in the cell, and a bonded neighbour is any atom within about 1.3 times the sum of the covalent radii, which at a saddle can be a mere contact. Energies count from the surface before the step, with any arriving gas far away. An imaginary wavenumber is from DFT's curvature along a direction that the optimiser's model gave, so its size is roughly a lower limit. Stiff vibrations are the harmonic ones above 1300 cm⁻¹, of the atoms around the reacting bonds alone. A slab's gap and edges are those of the whole thin slab at its k-points, surface states and underside included, so they aren't the material's own. Where a molecule has no bound empty level, its LUMO is a state of its box. The dipole is the whole cell's, and is positive where its positive end is on top. Bader's charges are from VASP's smooth valence density, in basins that critic2 found, and in tests lay up to 0.23 e from those of our DFT code (about 6% of Si's, and 10% of H's). Bader's charges are left out where their basins were doubtful, and on a slab with covalent bonds between like atoms, where their signs can mislead. Hirshfeld's are on another scale, and are usually several times smaller. ", "in_order": [{"state": "the surface before the step", "is": "a minimum", "lengths_Å": {"O105–H109": 0.96}, "stiff_vibrations_per_cm": [3706, 3773], "bonded_neighbours_Å": {"O98": "H102 0.97, Si74 1.63", "O105": "H109 0.96, Si81 1.63", "H109": "O105 0.96"}, "bader_charges_e": {"O98": -1.5, "O105": -1.49, "H109": 0.69}, "hirshfeld_charges_e": {"O98": -0.29, "O105": -0.28, "H109": 0.17}, "gap_eV": {"r²SCAN+rVV10": 6.71, "HSE06-D3(BJ)": 7.75}, "band_edges_from_the_vacuum_eV": {"r²SCAN+rVV10": {"highest_filled": -8.31, "lowest_empty": -1.6}, "HSE06-D3(BJ)": {"highest_filled": -9.2, "lowest_empty": -1.44}}, "dipole_e_Å": -0.1}, {"state": "the arriving gas", "is": "a molecule of TiC₈H₁₄O₃", "lengths_Å": {"Ti113–O130": 1.82}, "stiff_vibrations_per_cm": [1455, 1475, 1479, 2951, 3006, 3036], "bonded_neighbours_Å": {"Ti113": "O125 1.81, O135 1.82, O130 1.82, C118 2.38, C114 2.38, C115 2.38, C116 2.41, C117 2.41", "O130": "C129 1.40, Ti113 1.82"}, "hirshfeld_charges_e": {"O130": -0.33}, "homo_lumo_gap_eV": {"r²SCAN+rVV10": 4.32, "HSE06-D3(BJ)": 5.4}}, {"state": "the adsorbed complex", "is": "a minimum off the path, the lowest that was found with the gas whole, which may lie at another site", "energy_eV": -1.36, "lengths_Å": {"Ti113–O130": 1.84, "O130–H102": 1.72, "O135–H104": 1.76}, "stiff_vibrations_per_cm": [1461, 1471, 1485, 2988, 3064, 3095, 3315, 3801], "bonded_neighbours_Å": {"H102": "O98 0.99", "H104": "O100 0.99", "Ti113": "O125 1.80, O135 1.84, O130 1.84, C117 2.37, C115 2.37, C116 2.38, C118 2.38, C114 2.38", "O130": "C129 1.41, Ti113 1.84", "O135": "C134 1.42, Ti113 1.84"}, "hirshfeld_charges_e": {"H102": 0.11, "H104": 0.11, "O130": -0.29, "O135": -0.29}, "gap_eV": {"r²SCAN+rVV10": 4.14, "HSE06-D3(BJ)": 5.26}, "dipole_e_Å": 0.74}, {"state": "the path's start", "is": "a minimum", "energy_eV": -1.26, "lengths_Å": {"H109–O130": 1.72, "Ti113–O105": 3.64, "O105–H109": 0.98, "Ti113–O98": 3.54, "Ti113–O130": 1.89}}, {"state": "the saddle", "is": "a saddle", "energy_eV": -0.88, "lengths_Å": {"H109–O130": 1.3, "Ti113–O105": 2.18, "O105–H109": 1.11, "Ti113–O98": 3.8, "Ti113–O130": 2.16}, "angles_deg": {"O105–H109–O130": 143, "Ti113–O130–H109": 76, "H109–O105–Ti113": 78, "O130–Ti113–O105": 64}, "imaginary_wavenumber_per_cm": 319, "stiff_vibrations_per_cm": [1465, 1476, 1481, 1803, 2984, 3056, 3074, 3101], "bonded_neighbours_Å": {"O98": "H102 1.00, Si74 1.60", "O105": "H109 1.11, Si81 1.63, Ti113 2.18", "H109": "O105 1.11", "Ti113": "O125 1.79, O135 1.85, O130 2.16, O105 2.18, C117 2.35, C118 2.37, C116 2.37, C114 2.39, C115 2.40", "O130": "C129 1.42, Ti113 2.16"}, "hirshfeld_charges_e": {"O98": -0.31, "O105": -0.32, "H109": 0.09, "O130": -0.23}, "gap_eV": {"r²SCAN+rVV10": 3.69, "HSE06-D3(BJ)": 4.79}, "dipole_e_Å": 0.68}, {"state": "the path's end", "is": "a minimum", "energy_eV": -1.5, "lengths_Å": {"H109–O130": 0.97, "Ti113–O105": 1.89, "O105–H109": 2.53, "Ti113–O98": 3.96, "Ti113–O130": 3.35}, "bonded_neighbours_Å": {"O98": "H102 0.99, Si74 1.61", "O105": "Si81 1.60, Ti113 1.89", "H109": "O130 0.97", "Ti113": "O125 1.78, O135 1.83, O105 1.89, C118 2.37, C117 2.38, C114 2.38, C116 2.38, C115 2.39", "O130": "H109 0.97, C129 1.43"}, "hirshfeld_charges_e": {"O98": -0.3, "O105": -0.41, "H109": 0.13, "O130": -0.16}, "gap_eV": {"r²SCAN+rVV10": 4.29, "HSE06-D3(BJ)": 5.35}, "dipole_e_Å": 0.54}, {"state": "the surface after the step", "is": "a minimum", "lengths_Å": {"Ti113–O105": 1.85, "Ti113–O98": 3.97}, "stiff_vibrations_per_cm": [3504], "bonded_neighbours_Å": {"O98": "H102 0.97, Si74 1.61", "O105": "Si81 1.61, Ti113 1.85", "Ti113": "O125 1.77, O105 1.85, O135 1.88, C118 2.35, C117 2.36, C116 2.38, C114 2.39, C115 2.40"}, "hirshfeld_charges_e": {"O98": -0.3, "O105": -0.41}, "gap_eV": {"r²SCAN+rVV10": 4.06, "HSE06-D3(BJ)": 5.1}, "band_edges_from_the_vacuum_eV": {"r²SCAN+rVV10": {"highest_filled": -6.35, "lowest_empty": -2.3}, "HSE06-D3(BJ)": {"highest_filled": -6.88, "lowest_empty": -1.77}}, "dipole_e_Å": 0.65}, {"state": "the leaving gas", "is": "a molecule of CH₄O", "lengths_Å": {"H109–O130": 0.96}, "stiff_vibrations_per_cm": [1368, 1466, 1488, 1501, 2982, 3037, 3104, 3794], "bonded_neighbours_Å": {"H109": "O130 0.96", "O130": "H109 0.96, C129 1.42"}, "bader_charges_e": {"H109": 0.61, "O130": -1.17}, "hirshfeld_charges_e": {"H109": 0.16, "O130": -0.24}, "homo_lumo_gap_eV": {"r²SCAN+rVV10": 6.38, "HSE06-D3(BJ)": 7.04}}]}, "structures": {"about": "Positions in Å of the reacting groups and the atoms that hold them, with the vacuum along +z. The slab is periodic in its plane, so two bonded atoms may be printed a cell apart. The minima and saddles are r²SCAN+rVV10's.", "the path's start": "Si74 1.14 10.58 12.37; Si81 5.11 12.29 12.81; O98 1.03 11.20 13.85; H102 1.77 11.14 14.49; O105 5.08 11.64 14.29; H109 4.25 11.36 14.72; Ti113 2.56 12.50 16.76; C114 4.25 11.63 18.25; C115 2.97 11.40 18.82; C116 2.39 12.66 19.11; C117 3.30 13.66 18.69; C118 4.45 13.02 18.17; H119 4.92 10.87 17.87; H120 2.51 10.44 18.99; H121 1.41 12.82 19.52; H122 3.13 14.73 18.74; H123 5.31 13.51 17.74; C124 4.24 14.66 15.38; O125 3.13 13.82 15.64; H126 4.10 15.16 14.42; H127 5.16 14.08 15.34; H128 4.32 15.43 16.16; C129 2.88 9.56 15.98; O130 2.92 10.96 15.74; H131 3.46 9.30 16.87; H132 3.31 9.03 15.12; H133 1.84 9.23 16.12; C134 -0.58 12.59 16.47; O135 0.81 12.64 16.61; H136 -0.98 13.61 16.44; H137 -0.83 12.08 15.53; H138 -1.03 12.05 17.31", "the saddle": "Si74 1.16 10.58 12.34; Si81 5.10 12.29 12.81; O98 1.09 11.22 13.80; H102 1.86 11.04 14.41; O105 4.95 11.66 14.30; H109 4.18 10.90 14.55; Ti113 3.89 12.58 15.98; C114 5.34 11.27 17.35; C115 4.09 11.34 18.02; C116 3.85 12.69 18.35; C117 4.95 13.45 17.89; C118 5.87 12.57 17.28; H119 5.77 10.38 16.91; H120 3.42 10.51 18.20; H121 2.96 13.08 18.82; H122 5.04 14.52 17.96; H123 6.79 12.85 16.77; C124 5.17 15.28 15.16; O125 4.37 14.13 15.21; H126 4.62 16.08 14.66; H127 6.09 15.08 14.60; H128 5.44 15.62 16.17; C129 2.94 9.37 15.83; O130 3.15 10.67 15.31; H131 3.86 8.96 16.27; H132 2.62 8.70 15.03; H133 2.16 9.39 16.60; C134 0.97 12.48 16.62; O135 2.11 13.07 16.05; H136 0.09 12.76 16.02; H137 1.03 11.39 16.63; H138 0.82 12.85 17.64", "the path's end": "Si74 1.20 10.57 12.35; Si81 5.06 12.31 12.84; O98 1.25 11.12 13.86; H102 1.91 10.67 14.43; O105 4.80 11.72 14.31; H109 3.77 9.45 14.71; Ti113 4.29 12.69 15.84; C114 5.64 11.10 16.98; C115 4.41 11.17 17.67; C116 4.29 12.47 18.21; C117 5.44 13.20 17.86; C118 6.28 12.35 17.08; H119 6.00 10.26 16.40; H120 3.67 10.38 17.72; H121 3.44 12.85 18.77; H122 5.64 14.23 18.09; H123 7.21 12.63 16.61; C124 5.50 15.48 15.33; O125 4.67 14.36 15.33; H126 4.96 16.33 14.90; H127 6.39 15.29 14.74; H128 5.80 15.75 16.35; C129 2.46 8.41 15.73; O130 3.01 9.65 15.28; H131 3.19 7.85 16.32; H132 2.13 7.78 14.89; H133 1.59 8.65 16.35; C134 1.36 12.32 16.61; O135 2.46 12.82 15.89; H136 0.47 12.39 15.98; H137 1.50 11.27 16.88; H138 1.21 12.91 17.52"}, "run_times": ["search for the step's paths with the learned potential PET-MAD and D3(BJ) (138 atoms): 7,154 s on 16 vCPUs (AMD EPYC).", "first guesses at the step's saddles with the learned potential PET-MAD and D3(BJ) (138 atoms): 456 s on 16 vCPUs (Intel Xeon).", "searches for saddles and their ends with a learned potential, and not DFT, 3 runs (138 atoms): 27 to 189 s each on one shared H100.", "relaxations with a learned potential, and not DFT, 2 runs (132 to 138 atoms): 39 to 42 s each on one shared H100.", "checks of the proposed structures with the learned potential PET-MAD and D3(BJ), 2 runs (138 atoms): 95 to 412 s each on 8 vCPUs (AMD EPYC).", "search for the lowest product with the learned potential PET-MAD and D3(BJ) (138 atoms): 824 s on 16 vCPUs (Intel Xeon).", "single points of a molecule or a capped cluster in HSE06-D3(BJ), ωB97M-V, r²SCAN+rVV10, in a triple-zeta basis, in PySCF, 2 runs (6 to 12 atoms): 28 to 38 s each on 8 vCPUs (AMD EPYC).", "single points of a molecule or a capped cluster in HSE06-D3(BJ), ωB97M-V, r²SCAN+rVV10, in a triple-zeta basis, in PySCF, 5 runs (26 to 38 atoms): 288 to 503 s each on 16 vCPUs (AMD EPYC, Intel Xeon)."]}